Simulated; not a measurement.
{"formula": "Na2MgZnBi2", "space_group": "Ibam", "property": "refractive index and optical absorption", "method": {"name": "r²SCAN+rVV10 by independent particles, moved to HSE06's gap, without excitons, local fields, phonons or spin–orbit coupling", "program": "dft", "known_error": "In our test on PbTe, whose gap spin–orbit coupling nearly closes, this method falsely made it a solar cell of 28% efficiency."}, "notes": ["If p, d or f levels of Bi form a band edge, spin–orbit coupling mixes them, which can shrink the spread between polarisations.", "The onsets share the error of HSE06's gap. In our tests on 56 compounds of Tl, Pb or Bi, HSE06 without spin–orbit coupling missed the measured gap by 0.5 eV on average, and was usually too wide.", "The remaining notes are on the crystal's structure and ground state.", "Without spin–orbit coupling, the gap in r²SCAN+rVV10 of a compound of Pb, Bi or Po can be far wider than the real one, as it is in PbTe and Bi₂Te₃.", "With spin–orbit coupling a gap in r²SCAN+rVV10 is usually too narrow, so it needn't be nearer the real one than the gap without."], "caution": "Some of these results are doubtful; see the notes after them.", "values": {"refractive_index_at_long_wavelengths": 3.68, "electronic_permittivity": 13.5, "refractive_index_at_589_nm": 4.29, "refractive_index_at_589_nm_by_polarisation": {"along a": 4.26, "along b": 4.35, "along c": 4.31}, "birefringence_at_long_wavelengths": 0.421, "birefringence_at_589_nm": 0.092, "abbe_number": null, "onset_of_direct_absorption_at_1_per_μm_eV": 0.71, "onset_above_band_gap_eV": 0.24, "onset_of_direct_absorption_at_10_per_μm_eV": 1.56, "direct_absorption_at_589_nm_per_μm": 27, "efficiency_of_an_ideal_solar_cell_0.5_μm_thick_by_direct_absorption_percent": 11.8}, "structure": {"cell": {"a": 6.389, "b": 15.318, "c": 6.576}, "sites": [["Na", "8j", 0.2471, 0.327, 0], ["Mg", "4a", 0, 0, 0.25], ["Zn", "4b", 0.5, 0, 0.25], ["Bi", "8j", 0.2402, 0.6155, 0]], "relaxed_in": "r²SCAN+rVV10", "starting_structure": "a calculated one from the Alexandria database"}, "ground_state": {"method": "r²SCAN+rVV10", "program": "dft", "energy_above_hull_meV_per_atom": 9, "magnetic_order": "none"}, "notes_on_the_results": {"notes": ["Spin–orbit coupling takes much of HSE06's gap, so this spectrum, which lacks it, may be far from the real one.", "Every transition is moved up by 0.02 eV, which makes the least direct gap 0.47 eV, as in HSE06. That is also its band gap.", "The transition across r²SCAN+rVV10's least direct gap, at Γ, is allowed: its Kane energy 2|p|²/m is 4.03 eV, as a mean over polarisations (0.00 along a, 0.00 along b and 12 along c). Another strong transition lies only 0.04 eV higher, and isn't counted.", "Some polarisation reaches 1 per μm at 0.58 eV, and at 0.99 eV all of them do, a spread of 0.41 eV. By axis, it is first reached at 0.63 eV along a, 0.99 eV along b and 0.58 eV along c.", "Up to 7 eV, the mean ε₂, smoothed by 0.1 eV, has a peak of 19 at 3.1 eV.", "Light of 589 nm lies above the direct gap, so the index there is the real part of a complex one, which we haven't tested and which can change fast with the wavelength. The mean index doesn't rise from 656 nm to 486, where it is 4.24 and 4.06, so it has no Abbe number.", "Sunlight (AM1.5G) offers 66.8 mA/cm² above the band gap of 0.47 eV, of which a film 500 nm thick on a mirror, with no reflection at its front, absorbs 59.6. With only the radiative loss of a perfect absorber with that gap, a film's efficiency would be 11.8%.", "Spin–orbit coupling, which is left out, leaves little or no band gap, and may move the onsets too. A solar cell's efficiency could be far from this one."]}, "run_times": {"this_property": ["HSE06 single point with band energies (12 atoms, 48 k-points, bands at 3 k-points): 12 s on 16 vCPUs (AMD EPYC).", "r²SCAN+rVV10 single point with independent-particle optics (12 atoms, 120 k-points, 60-point k-mesh for the optics, 128 bands, k·p interpolation between the k-points): 77 s on 4 vCPUs (Intel Xeon).", "r²SCAN+rVV10 single point with independent-particle optics (12 atoms, 120 k-points, 1 k-point for the optics, 16 empty bands): 33 s on 4 vCPUs (AMD EPYC).", "Together these used 11 vCPU-minutes."]}}